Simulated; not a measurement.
{"formula": "MgCdO2", "space_group": "R3m", "property": "spin–orbit splittings at the band edges", "method": {"name": "r²SCAN with spin–orbit coupling", "program": "dft", "known_error": "In our tests on 11 semiconductors with no atom heavier than tellurium, r²SCAN's split-off energies were typically 5% under the measured ones (in Carrier and Wei, arXiv:cond-mat/0403409), while its gaps are usually too narrow, and its spin splittings have had only one test against measurement (Sakano et al., arXiv:1205.3005)."}, "notes": ["The bands, and so the gap, were made self-consistent with spin–orbit coupling, with no atom moved.", "The remaining notes are on the crystal's structure and ground state.", "The gap of an oxide of Zn, Cd, In or tetravalent Sn in r²SCAN is often half the real one."], "caution": "The crystal's structure or ground state is in some doubt; see the notes after the results.", "values": {"r²SCAN_gap_without_the_coupling_eV": 1.22, "r²SCAN_gap_with_the_coupling_eV": 1.21, "valence_top_at": "Γ", "conduction_bottom_at": "Γ", "valence_spin_splitting_meV": 0, "valence_spin_splitting_coefficient_α_eV_Å": "under 0.05", "conduction_spin_splitting_meV": 0, "conduction_spin_splitting_coefficient_α_eV_Å": "under 0.05"}, "structure": {"cell": {"a": 3.37, "c": 17.02}, "sites": [["Mg", "3a", 0, 0, 0], ["Cd", "3a", 0, 0, 0.4965], ["O", "3a", 0, 0, 0.3676], ["O", "3a", 0, 0, 0.8858]], "relaxed_in": "r²SCAN", "starting_structure": "a calculated one from the Alexandria database"}, "ground_state": {"method": "r²SCAN", "program": "dft", "energy_above_hull_meV_per_atom": 153, "magnetic_order": "none"}, "notes_on_the_results": {"notes": ["Without the coupling, neither edge is a threefold level that lies clear of the other bands, so no split-off energy is given.", "Spins at the valence edge: the band's two branches lie within 1 meV of each other. Near Γ they have no splitting that is linear in k, or one with a coefficient under 0.05 eV Å. The fit gives about 0.025, which is too small to be resolved here.", "Spins at the conduction edge: the band's two branches lie within 1 meV of each other. Near Γ they have no splitting that is linear in k, or one with a coefficient under 0.05 eV Å. The fit gives about 0.024, which is too small to be resolved here.", "The remaining notes are on the crystal's structure and ground state.", "Another structure of this formula, one from OQMD in space group R-3m, lies 95 meV per atom below the crystal."]}, "run_times": {"this_property": ["r²SCAN+SOC single point with band energies (4 atoms, 196 k-points, with a search for the band edges over many further k-points): 21 s on 4 vCPUs (AMD EPYC)."]}}